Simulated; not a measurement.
{"step": "(CH3)3CN* → CH3C(CH2)(CH3)N* + H*", "face": "Mo(110)", "about": "Part of a network of reactions for the thermal atomic layer deposition of Mo on itself. The slab was cut from the crystal at rev-vdW-DF2's lattice (a = 3.149 Å), and is 6.7 Å thick, with its lowest 50% of atoms held. In rev-vdW-DF2's tests of this slab with Cl, CO and an adatom, a finer k-mesh than the energies' moved an energy of adsorption by up to 0.03 eV (1.5%), a wider cell (where the site was the same) by 0.02 eV (0.8%), and more held layers by 0.02 eV (0.9%), where the percentages are of those energies' mean size. ", "method": "Plane-wave PAW DFT in our DFT code. rev-vdW-DF2 made the structures and vibrations, from starts that learned potentials proposed, and r²SCAN+rVV10, optB88-vdW and RPBE are single points on those structures. optB88-vdW is close kin to rev-vdW-DF2, so their agreement shows little, and RPBE has no dispersion, so it binds large fragments too weakly. A star marks what is adsorbed. Each fragment is alone in its cell on a clean face, where a film that grows is crowded and rough. Energies are electronic, with no zero-point energy unless they say so. The slab is Mo64, with its lowest 32 atoms held, in a cell of 1.12 nm² by 25 Å, with a dipole correction. Its k-mesh is 2×2 shifted for structures and 3×3 for energies, which are extrapolated from a Gaussian smearing of 0.2 eV. Each energy had a search for lower electronic states. rev-vdW-DF2's also tested for a magnet, and the other methods have spin only where it found one. Wavenumbers are with the slab held still, so by the reduced mass the stretch of a bond to one of its atoms is too low, by up to about half where that atom is much the lighter. Reactants and products are each at their lowest found, and apart, from runs that aren't among those timed here. Atoms count as bonded within 1.22 times the sum of their covalent radii plus 0.1 Å, and hollows of different stacking aren't told apart.", "search": "The learned potential PET-MAD began 18 scans and 40 guesses with the bonds half made, and refined the lowest, which it also tried at 24 other places. DFT tried 3 of the lowest paths, and a lower one may exist. Moves between sites and conformers are taken to be faster than the step. One calculator jumped between all these structures, which is the likely cause of any warning on its trajectory's energy.", "known_errors": ["Against 15 barriers of small molecules on Ru, Rh, Ir and NiAl, derived from measurements (three are those of functionals that match molecular beams, one of them RPBE), the mean absolute error was 0.41 eV (46% of the mean size) in rev-vdW-DF2, 0.50 (55%) in r²SCAN+rVV10, 0.35 (39%) in optB88-vdW and 0.16 (18%) in RPBE. On average rev-vdW-DF2 put the 7 from the gas 0.56 eV (77%) too low, the 5 splittings on the surface 0.29 eV (31%) too low and the 3 recombinations 0.28 eV (22%) too high. In rev-vdW-DF2, 29 differences between them of over 0.2 eV (0.87 on average) were 58% off, and 86% had the right sign. So rev-vdW-DF2 missed our pass mark (0.2 eV and 25%, with differences under 50% off and 85% right in sign). RPBE met it. Trends between faces are barely tested. No measured case had a halogen, a precursor or a large ligand, or was on Mo or a silicide.", "A random 162 steps were searched again on PET-MAD alone, about three times as hard and from another seed. In rev-vdW-DF2 its top was over 0.1 eV lower (about 14% of a typical barrier) in 24, and that much higher in 11. Only 10 of the lower ones were converged saddles that lead to the products, and those were at most 0.5 eV lower.", "As a test of the program alone, VASP made r²SCAN+rVV10 single points on the same structures for 1099 steps of smaller fragments without spin. Its barriers differed from our DFT code's by a mean 0.004 eV (0.6% of their mean size), and by at most 0.03."], "outcome": "The top is a saddle that was converged on DFT's forces, with a negative curvature along its mode. DFT relaxations from its two sides gave the structures before and after it. Those could stop at 0.05 eV/Å, so either may be a shelf and no true minimum.", "top_above_the_reactants_eV": {"rev-vdW-DF2": 0.86, "r²SCAN+rVV10": 0.9, "optB88-vdW": 0.95, "RPBE": 1.01, "range": "0.15 eV, 16% of their mean size (0.09 eV without RPBE)"}, "reaction_energy_eV": {"rev-vdW-DF2": -0.26, "r²SCAN+rVV10": -0.32, "optB88-vdW": -0.15, "RPBE": -0.01, "range": "0.31 eV, 168% of their mean size (0.17 eV without RPBE)", "signs": "too near zero to tell"}, "rates": {"about": "By transition-state theory, at kT/h over the highest in free energy of the top and the two sides, with no tunnelling, diffusion or count of equivalent paths. Where two fragments meet, a constant is per site, and is to be multiplied by both coverages. The adsorbate's atoms vibrate harmonically on a rigid slab, with imaginary modes and those under 50 cm⁻¹ raised to that, which understates the entropy of what is loosely bound.", "°C": [200, 300, 400], "forward": {"rev-vdW-DF2_zero_point_change_to_the_top_eV": -0.18, "rev-vdW-DF2_prefactor_over_the_top_at_300_°C_per_s": "2.6e+12", "log10_rate_constant_per_s": {"rev-vdW-DF2": [5.0, 6.4, 7.3], "r²SCAN+rVV10": [4.6, 6.0, 7.0], "optB88-vdW": [4.1, 5.6, 6.7], "RPBE": [3.5, 5.1, 6.2], "range": [1.5, 1.3, 1.1], "range_without_RPBE": [0.9, 0.8, 0.6]}}, "backward": {"rev-vdW-DF2_zero_point_change_to_the_top_eV": -0.01, "rev-vdW-DF2_prefactor_over_the_top_at_300_°C_per_s": "2.8e+13", "log10_rate_constant_per_s": {"rev-vdW-DF2": [1.5, 3.7, 5.2], "r²SCAN+rVV10": [0.4, 2.8, 4.4], "optB88-vdW": [1.8, 3.9, 5.3], "RPBE": [2.6, 4.6, 6.0], "range": [2.2, 1.8, 1.6], "range_without_RPBE": [1.4, 1.1, 0.9]}}}, "in_rev-vdW-DF2": {"apart": {"(CH3)3CN*": "N to 3 Mo", "CH3C(CH2)(CH3)N*": "C to 2 Mo; H to 1 Mo; N to 3 Mo", "H*": "H to 3 Mo"}, "along_the_path": {"before": {"eV_against_the_top_on_the_structures_mesh": -0.82, "parting_C1–H2_Å": 1.1, "bonded": "N to 3 Mo"}, "top": {"eV_against_the_top_on_the_structures_mesh": 0.0, "parting_C1–H2_Å": 1.56, "bonded": "C to 1 Mo; H to 2 Mo; N to 3 Mo"}, "after": {"eV_against_the_top_on_the_structures_mesh": -0.83, "parting_C1–H2_Å": 2.47, "bonded": "C to 2 Mo; H to 3 Mo; N to 3 Mo"}}, "at_the_top": {"bonds_to_the_slab_Å": {"C1–Mo(s)": [2.38], "H2–Mo(s)": [1.83, 2.15], "N14–Mo(s)": [2.03, 2.12, 2.13]}, "own_bonds_Å": {"C1–C5": 1.55, "C5–C6": 1.53, "C5–C10": 1.53, "C5–N14": 1.48}, "bader_charge_e": -1.2, "bader_charges_e": {"C1": -0.22, "C5": 0.35, "C6": 0.02, "C10": 0.01, "N14": -1.22}, "work_function_eV": {"clean": 4.84, "with_it": 4.21}, "d_band_centre_of_the_bonded_atoms_when_clean_eV": -0.21, "largest_move_of_a_slab_atom_Å": 0.2, "wavenumbers_cm-1": "1014i 58 89 120 193 224 259 295 329 354 400 409 499 521 561 700 786 892 905 948 966 1014 1071 1130 1169 1207 1336 1354 1382 1399 1420 1432 1436 1604 2855 2920 2949 2966 2990 3004 3007 3011", "structure_Å": "C1 0.00 0.00 2.55; H2 1.14 0.12 1.49; H3 -0.40 1.01 2.69; H4 0.83 -0.15 3.25; C5 -1.07 -1.10 2.69; C6 -0.46 -2.39 3.24; H7 -0.10 -2.23 4.27; H8 0.42 -2.70 2.64; H9 -1.18 -3.21 3.24; C10 -2.24 -0.65 3.57; H11 -1.89 -0.43 4.59; H12 -3.01 -1.43 3.63; H13 -2.70 0.26 3.16; N14 -1.55 -1.32 1.30; Mo(s) -0.08 -0.26 0.19; Mo(s) 2.63 -0.33 0.00; Mo(s) -2.91 -0.28 0.05; Mo(s) -1.92 -2.89 0.06"}}, "run_times": ["a search for a fragment's poses with the learned potential PET-MAD (78 atoms): 202 s on 16 vCPUs (AMD EPYC).", "a search for a step's saddles with the learned potential PET-MAD (78 atoms): 513 s on 16 vCPUs (AMD EPYC).", "rev-vdW-DF2 search for a saddle and its ends in our DFT code, with the learned potential PET-MAD choosing the steps (78 atoms): 794 s on 16 vCPUs (AMD EPYC).", "rev-vdW-DF2 relaxation of a slab in our DFT code (64 atoms): 29 s on 16 vCPUs (AMD EPYC).", "rev-vdW-DF2 single point on a slab in our DFT code, with a search for lower electronic states, 3 runs (64 to 78 atoms): 20 to 281 s each on 16 vCPUs (AMD EPYC).", "r²SCAN+rVV10 single point on a slab in our DFT code, with a search for lower electronic states, 2 runs (64 to 78 atoms): 166 to 175 s each on 16 vCPUs (AMD EPYC).", "optB88-vdW single point on a slab in our DFT code, with a search for lower electronic states, 2 runs (64 to 78 atoms): 41 to 50 s each on 16 vCPUs (AMD EPYC).", "RPBE single point on a slab in our DFT code, with a search for lower electronic states, 2 runs (64 to 78 atoms): 39 to 45 s each on 16 vCPUs (AMD EPYC).", "rev-vdW-DF2 force constants of an adsorbate by finite differences in our DFT code, 3 runs (78 atoms): 284 to 373 s each on 16 vCPUs (AMD EPYC)."]}